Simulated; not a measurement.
{"series": "Guests put into the same voids of amorphous Cu₅₀Ta₅₀, in which only the guest changes", "guest": "Bi", "host": "amorphous Cu₅₀Ta₅₀", "what": "One extra Bi atom, put in turn into each cell's roomiest void and the roomiest that lies 4.5 Å or more from that, and the lowest way that was found out of the place in which it comes to rest. That can be the site of a host atom, which it has pushed away. These are single hops, often uphill or with neighbours moving too, and not a path across the film.", "method": "Plane-wave PAW DFT in our DFT code, in neutral cells at the host's own lattice, with a Gaussian smearing of 0.1 eV and no vibrational terms. r²SCAN relaxed the atoms to about 0.025 eV/Å, and ran climbing-image elastic bands to 0.06, at the one k-point (¼, ¼, ¼) and without the program's default test that a top has only one unstable direction. Its energies are single points with a search for lower electronic states, on a shifted 2×2×2 mesh, with a smooth cutoff centred on 510 eV, and are extrapolated to no smearing. PBEsol and RPBE have the same structures, scaled to the host's volume in that functional, with no relaxation or search of their own, so a very low barrier can come out negative. They start from r²SCAN's state, or for a foreign guest from V to Ni afresh, with a moment on it.", "search": "The learned potential PET-MAD-S 1.6 let the guest fall, up to six times, to any lower state that it found within 2 Å or behind a barrier under 0.3 eV. It then pulled it in up to 16 directions until it rested in a well 2 Å or more away, and relaxed up to six of those paths. r²SCAN ran up to four of the lowest. From r²SCAN's start, another learned potential then made bands to up to 32 points around the guest, and r²SCAN ran up to three of the lowest. Where r²SCAN met a lower start, both searches proposed again from there, for up to six rounds in all. r²SCAN's lowest band from the last start that moves the guest 1.8 Å or more is given, with any that ends in a well preferred.", "definitions": "The solution energy is the cell's with the guest, less the host's and that of an atom of the guest's element. Where the host relaxed to a lower state once the guest was taken out, that state is the reference (host_settled_by_eV). The barrier is the path's top over its start, and the top over the element is the sum of those two. Any settling of the glass along the path counts in its top and end. An element's reference is its crystal, relaxed in each functional: rhombohedral Bi. A rate is (kT/h) exp(−barrier/kT), with that prefactor assumed, for a guest that is already at the start. It ignores the hop back, and so is no rate of diffusion. Neighbours lie within 0.45 Å of the sum of the two covalent radii. Charges and volumes are Bader's, and are null where the program warned of unstable basins at or beside the guest, and for Be, whose charges proved erratic. Moments are Hirshfeld's, and in a host that is otherwise no magnet a small one on the cell alone may be an artefact. atoms_near lists those within 3.6 Å of the guest, by their x, y and z from it in Å. band is at the one k-point, and gives each image's distance of the guest from its start in Å, and its energy in eV. Of the other bands, an unfinished one was usually stopped as too high, so its top is no saddle, and one to no well ends under 0.05 eV below its top. band's_warnings are the program's own codes. estimated_change_at_a_relaxed_volume_eV comes from the pressures and the bulk modulus, and isn't included in any value.", "lab_check": "This missed its check. In 16 scored cases in glasses of metals alone, the main method's mean barrier was on average 48% from the measured activation energy of diffusion (Hahn et al., 1987; Dörner and Mehrer, 1991; Sharma et al., 1994; Faupel et al., 2003; Rigoni et al., 2024), and too low in all, where our mark was 20%. So these single hops' barriers and rates shouldn't be taken for those of long-range diffusion. Changes between guests in one glass were off by a mean of 0.18 eV, or 65% of their measured size, and 8 of the 8 over 0.3 eV had the right sign. Ag's mean barrier in CuZr was 32% over a doubtful measurement that we had set aside beforehand. No solution energy was checked.", "known_errors": "Sites differ, so in nitrides and carbides a case's mean solution energy has a standard error of about 0.24 eV (34% of its typical size), and its mean barrier one of 0.23 eV (18%). In other hosts those are 0.16 eV (26%) and 0.18 eV (16%). A missed path leaves a barrier too high, and a missed site leaves a solution energy too high and usually its barrier too low. A settling of the glass that no run exposed counts as binding, and leaves a solution energy too low. The later rounds of the search lowered the first round's top by over 0.1 eV in 161 of 791 voids. In 5% of hops the motion across the top is chiefly the host's, so the barrier of the guest's own step may differ. In 15 cases, a search twice as hard from another seed moved 90 solution energies by a mean of 0.24 eV (31% of their mean size): 22 down and 14 up by over 0.1 eV, and at worst by 2.0. It moved 88 barriers by a mean of 0.29 eV (22% of their mean size): 22 down and 24 up by over 0.1 eV, and at worst by 2.5. It moved those 15 cases' mean barriers by a mean of 0.16 eV (12% of their mean size). Going from the one k-point to the mesh moved 1309 barriers of voids and vacancies by a mean of 0.05 eV (5% of their mean size), and a 3×3×3 mesh then moved 16 voids' barriers by a mean of 0.02 eV (1% of their mean size). VASP's r²SCAN, on the same structures, differed from 23 barriers by a mean of 0.005 eV (0.5% of their mean size). The test of a top's order left 13 voids' barriers unchanged, 12 of them in metallic glasses. Three more, in trial cells of nitrides, gave no comparison, as the repeat found a lower start. No larger cell was tried.", "the_host": {"cells": "3 periodic cells with no surface, chosen from four or five for a low energy and no strong Bragg peak, though so small a cell can be partly ordered or demixed. Learned potentials quenched them from the melt (NEP89, under 1 GPa, at about 2 K/ps; PET-MAD-S 1.6 at about 50 K/ps). The learned PET-MAD-S 1.6 annealed each briefly and kept whichever of 550 or more local disturbances, swaps of unlike atoms among them, lowered it, and r²SCAN relaxed it to about zero stress. Such a glass can still settle further, and a deposited film can be more porous, less pure or crystalline.", "atoms_in_a_cell": {"Cu": 50, "Ta": 50}, "in_r²SCAN_without_spin": {"density_g_cm3": 13.54, "one_cell's_rough_bulk_modulus_GPa": 190, "states_at_the_Fermi_level_per_eV_and_atom": 0.66}}, "over_the_voids": {"solution_energy_eV": {"count": 6, "mean": {"r²SCAN": 1.74, "PBEsol": 1.64}, "r²SCAN's_range": [0.69, 2.45], "r²SCAN's_standard_error": 0.27, "methods'_agreement_beyond_0.05_eV": {"on_each_member's_sign": {"agree": 6, "disagree": 0}, "on_each_pair's_order": {"agree": 12, "disagree": 0, "too_close_to_tell": 3}}}, "barrier_eV": {"count": 6, "mean": {"r²SCAN": 1.05, "PBEsol": 1.04, "RPBE": 0.93}, "r²SCAN's_range": [1.66], "r²SCAN's_standard_error": 0.13, "methods'_agreement_beyond_0.05_eV": {"on_each_member's_sign": {"agree": 6, "disagree": 0}, "on_each_pair's_order": {"agree": 12, "disagree": 0, "too_close_to_tell": 3}}}, "top_over_the_element_eV": {"count": 6, "mean": {"r²SCAN": 2.79, "PBEsol": 2.68, "RPBE": 2.65}, "r²SCAN's_range": [2.35, 3.27], "r²SCAN's_standard_error": 0.16, "methods'_agreement_beyond_0.05_eV": {"on_each_member's_sign": {"agree": 6, "disagree": 0}, "on_each_pair's_order": {"agree": 13, "disagree": 2}}}}, "voids": [{"cell": 1, "took_the_site_of_a_host_atom": "Cu", "doubts": ["Some of these results are doubtful; see the notes after them."], "solution_energy_eV": {"PBEsol": 2.27, "RPBE": 2.32}, "barrier_eV": {"PBEsol": 0.83, "RPBE": 0.61}, "top_over_the_element_eV": {"PBEsol": 3.11, "RPBE": 2.93}, "end_over_start_eV": {"PBEsol": -0.19, "RPBE": -0.57}, "log10_of_the_hop's_rate_per_s": {"100 °C": {"r²SCAN": 2.1, "PBEsol": 1.6, "RPBE": 4.7, "spread": 3.1}, "400 °C": {"r²SCAN": 7.2, "PBEsol": 6.9, "RPBE": 8.6, "spread": 1.7}}, "in_r²SCAN": {"start's_distance_from_the_void_Å": 2.0, "at_the_start": {"neighbours": {"Cu": {"count": 10, "shortest_Å": 2.58, "mean_Å": 2.86}, "Ta": {"count": 4, "shortest_Å": 2.76, "mean_Å": 2.93}}, "charge_e": -0.28, "volume_Å³": 21.1, "moment_μB": 0.0}, "host_atoms_displaced_over_1_Å_at_the_start": {"Cu": 2}, "rise_in_the_cell's_pressure_on_insertion_GPa": 3.52, "estimated_change_at_a_relaxed_volume_eV": {"solution_energy": -0.3, "barrier": -0.09}, "at_the_top": {"neighbours": {"Cu": {"count": 9, "shortest_Å": 2.53, "mean_Å": 2.84}, "Ta": {"count": 4, "shortest_Å": 2.79, "mean_Å": 2.95}}, "charge_e": -0.3, "volume_Å³": 21.3, "moment_μB": 0.0}, "moving_most_across_the_top": "Cu, 5.2 Å from the guest", "at_the_end": {"neighbours": {"Cu": {"count": 8, "shortest_Å": 2.57, "mean_Å": 2.92}, "Ta": {"count": 6, "shortest_Å": 3.03, "mean_Å": 3.08}}, "charge_e": -0.3, "volume_Å³": 22.3, "moment_μB": 0.0}, "jump_Å": 2.38, "neighbours_left_behind": 7, "other_atoms_that_moved_over_1_Å": ["Ta 2.5", "Cu 2.5", "Cu 2.4", "Ta 2.2", "Ta 2.0", "Cu 2.0"], "band": [[0.0, 0.0], [0.1, 0.15], [0.2], [0.3, 0.42], [0.5, 0.49], [0.9, 0.49], [1.1, 0.49], [1.8, 0.66], [2.0, 0.69], [2.2, 0.65], [2.4, -0.04]], "other_bands'_tops_eV": ["1.44", "1.90", "2.42", "2.04 (unfinished)"], "moved_with_spin": false, "rise_in_the_cell's_pressure_from_start_to_top_GPa": 0.48}, "notes_on_the_results": {"doubts": ["The motion across the top is chiefly that of other atoms, so the barrier of the hopping atom's own step may differ."]}}, {"cell": 1, "solution_energy_eV": {"r²SCAN": 2.45, "PBEsol": 2.33, "RPBE": 2.43}, "barrier_eV": {"r²SCAN": 0.82, "PBEsol": 0.71, "RPBE": 0.51}, "top_over_the_element_eV": {"r²SCAN": 3.27, "PBEsol": 3.05, "RPBE": 2.94}, "end_over_start_eV": {"r²SCAN": 0.58, "PBEsol": 0.49, "RPBE": 0.37}, "log10_of_the_hop's_rate_per_s": {"100 °C": {"r²SCAN": 1.8, "PBEsol": 3.3, "RPBE": 6.0, "spread": 4.2}, "400 °C": {"r²SCAN": 7.0, "PBEsol": 7.8, "RPBE": 9.3, "spread": 2.3}}, "in_r²SCAN": {"start's_distance_from_the_void_Å": 0.5, "at_the_start": {"neighbours": {"Cu": {"count": 5, "shortest_Å": 2.5, "mean_Å": 2.81}, "Ta": {"count": 7, "shortest_Å": 2.73, "mean_Å": 2.98}}, "charge_e": -0.57, "volume_Å³": 21.9, "moment_μB": 0.0, "atoms_near": "Cu 1.14 -1.22 1.85; Cu -1.60 1.04 -1.66; Cu 0.57 2.39 -1.01; Ta 1.92 -1.78 -0.78; Ta -1.23 2.04 1.43; Ta -2.67 -0.88 0.18; Ta 2.07 1.35 1.62; Ta -0.61 -1.53 -2.56; Ta -0.47 -3.05 0.00; Cu 0.74 0.79 -2.93; Cu 2.65 1.10 -1.48; Ta -1.59 -1.48 2.71"}, "host_atoms_displaced_over_1_Å_at_the_start": {"Ta": 1}, "rise_in_the_cell's_pressure_on_insertion_GPa": 3.51, "estimated_change_at_a_relaxed_volume_eV": {"solution_energy": -0.3, "barrier": -0.06}, "at_the_top": {"neighbours": {"Cu": {"count": 3, "shortest_Å": 2.53, "mean_Å": 2.71}, "Ta": {"count": 7, "shortest_Å": 2.63, "mean_Å": 2.91}}, "charge_e": -0.62, "volume_Å³": 22.1, "moment_μB": 0.0}, "moving_most_across_the_top": "the guest", "at_the_end": {"neighbours": {"Cu": {"count": 2, "shortest_Å": 2.55, "mean_Å": 2.66}, "Ta": {"count": 9, "shortest_Å": 2.71, "mean_Å": 2.98}}, "charge_e": -0.76, "volume_Å³": 22.7, "moment_μB": 0.0}, "jump_Å": 2.29, "neighbours_left_behind": 5, "other_atoms_that_moved_over_1_Å": ["Ta 1.7", "Ta 1.1"], "band": [[0.0, 0.0], [0.1, 0.05], [0.3, 0.04], [0.4, 0.08], [0.6, 0.44], [0.8, 0.7], [1.1, 0.82], [1.4, 0.74], [1.7, 0.69], [2.0, 0.62], [2.3, 0.52]], "other_bands'_tops_eV": ["0.82", "1.30 (unfinished)", "1.40 (unfinished)", "2.15 (unfinished)", "2.28 (unfinished)"], "moved_with_spin": false, "rise_in_the_cell's_pressure_from_start_to_top_GPa": 0.32}}, {"cell": 2, "took_the_site_of_a_host_atom": "Cu", "solution_energy_eV": {"r²SCAN": 1.57, "PBEsol": 1.46, "RPBE": 1.54}, "barrier_eV": {"r²SCAN": 0.89, "PBEsol": 0.89, "RPBE": 0.91}, "top_over_the_element_eV": {"r²SCAN": 2.46, "PBEsol": 2.35, "RPBE": 2.45}, "end_over_start_eV": {"r²SCAN": 0.59, "PBEsol": 0.59, "RPBE": 0.51}, "log10_of_the_hop's_rate_per_s": {"100 °C": {"r²SCAN": 0.8, "PBEsol": 0.9, "RPBE": 0.6, "spread": 0.3}, "400 °C": {"r²SCAN": 6.5, "PBEsol": 6.5, "RPBE": 6.3, "spread": 0.2}}, "in_r²SCAN": {"start's_distance_from_the_void_Å": 1.8, "at_the_start": {"neighbours": {"Cu": {"count": 7, "shortest_Å": 2.52, "mean_Å": 2.77}, "Ta": {"count": 4, "shortest_Å": 2.89, "mean_Å": 3.11}}, "charge_e": -0.09, "volume_Å³": 22.2, "moment_μB": 0.0}, "host_atoms_displaced_over_1_Å_at_the_start": {"Cu": 2}, "rise_in_the_cell's_pressure_on_insertion_GPa": 3.44, "estimated_change_at_a_relaxed_volume_eV": {"solution_energy": -0.3, "barrier": 0.0}, "at_the_top": {"neighbours": {"Cu": {"count": 9, "shortest_Å": 2.44, "mean_Å": 2.65}, "Ta": {"count": 2, "shortest_Å": 3.06, "mean_Å": 3.31}}, "charge_e": 0.07, "volume_Å³": 19.7, "moment_μB": 0.0}, "moving_most_across_the_top": "Cu, 2.6 Å from the guest", "at_the_end": {"neighbours": {"Cu": {"count": 8, "shortest_Å": 2.5, "mean_Å": 2.67}, "Ta": {"count": 2, "shortest_Å": 2.84, "mean_Å": 3.2}}, "charge_e": 0.01, "volume_Å³": 21.1, "moment_μB": 0.0}, "jump_Å": 3.04, "neighbours_left_behind": 9, "other_atoms_that_moved_over_1_Å": ["Cu 3.0", "Cu 1.9", "Cu 1.5", "Cu 1.1", "Cu 1.0"], "band": [[0.0, 0.0], [0.4, 0.17], [0.9, 0.31], [1.3, 0.67], [1.6, 0.82], [1.7, 0.86], [1.9, 0.98], [2.1, 0.84], [2.5, 0.7], [2.9, 0.66], [3.0, 0.6]], "other_bands'_tops_eV": ["1.09", "1.95", "1.09 (unfinished)", "2.07 (unfinished)"], "moved_with_spin": false, "rise_in_the_cell's_pressure_from_start_to_top_GPa": -0.02}}, {"cell": 2, "took_the_site_of_a_host_atom": "Cu", "solution_energy_eV": {"r²SCAN": 1.57, "PBEsol": 1.46, "RPBE": 1.62}, "barrier_eV": {"r²SCAN": 1.02, "PBEsol": 1.02, "RPBE": 0.93}, "top_over_the_element_eV": {"r²SCAN": 2.59, "PBEsol": 2.48, "RPBE": 2.55}, "end_over_start_eV": {"r²SCAN": 0.79, "PBEsol": 0.73, "RPBE": 0.64}, "log10_of_the_hop's_rate_per_s": {"100 °C": {"r²SCAN": -0.8, "PBEsol": -0.9, "RPBE": 0.3, "spread": 1.2}, "400 °C": {"r²SCAN": 5.5, "PBEsol": 5.5, "RPBE": 6.2, "spread": 0.7}}, "in_r²SCAN": {"start's_distance_from_the_void_Å": 2.8, "at_the_start": {"neighbours": {"Cu": {"count": 6, "shortest_Å": 2.62, "mean_Å": 2.8}, "Ta": {"count": 6, "shortest_Å": 2.85, "mean_Å": 2.99}}, "charge_e": -0.49, "volume_Å³": 22.6, "moment_μB": 0.0}, "host_atoms_displaced_over_1_Å_at_the_start": {"Cu": 3}, "rise_in_the_cell's_pressure_on_insertion_GPa": 3.2, "estimated_change_at_a_relaxed_volume_eV": {"solution_energy": -0.25, "barrier": -0.06}, "at_the_top": {"neighbours": {"Cu": {"count": 6, "shortest_Å": 2.47, "mean_Å": 2.81}, "Ta": {"count": 5, "shortest_Å": 2.8, "mean_Å": 2.93}}, "charge_e": -0.4, "volume_Å³": 22.2, "moment_μB": 0.0, "atoms_near": "Cu -0.06 1.75 1.75; Cu -0.95 -1.43 -1.86; Ta 2.00 -0.29 -1.94; Cu -0.10 1.25 -2.54; Cu 2.49 -1.25 0.65; Ta -0.23 -2.44 1.49; Ta -1.81 2.22 -0.49; Ta -2.12 0.22 2.09; Cu 1.06 -2.63 -0.98; Ta 2.64 1.48 0.67; Cu 1.51 0.22 2.77; Cu -2.63 -2.15 0.43; Cu -3.50 -0.09 -0.50; Cu 0.46 3.53 0.26"}, "moving_most_across_the_top": "Cu, 2.5 Å from the guest", "at_the_end": {"neighbours": {"Cu": {"count": 6, "shortest_Å": 2.58, "mean_Å": 2.71}, "Ta": {"count": 6, "shortest_Å": 2.83, "mean_Å": 3.15}}, "charge_e": -0.25, "volume_Å³": 21.7, "moment_μB": 0.0}, "jump_Å": 2.51, "neighbours_left_behind": 6, "other_atoms_that_moved_over_1_Å": ["Cu 2.8", "Cu 2.8", "Ta 2.6"], "band": [[0.0, 0.0], [0.2, 0.24], [0.5, 0.76], [1.0, 0.88], [1.4, 1.02], [1.7, 0.79], [1.9, 0.56], [2.0, 0.58], [2.1, 0.82], [2.2, 0.83], [2.5, 0.7]], "band's_warnings": ["neb_end_point"], "other_bands'_tops_eV": ["1.39", "1.26 (unfinished)", "2.81 (unfinished)", "4.09 (unfinished)"], "moved_with_spin": false, "rise_in_the_cell's_pressure_from_start_to_top_GPa": 0.39}}, {"cell": 3, "took_the_site_of_a_host_atom": "Cu", "solution_energy_eV": {"r²SCAN": 0.69, "PBEsol": 0.67, "RPBE": 0.81}, "barrier_eV": {"r²SCAN": 1.66, "PBEsol": 1.74, "RPBE": 1.5}, "top_over_the_element_eV": {"r²SCAN": 2.35, "PBEsol": 2.4, "RPBE": 2.31}, "end_over_start_eV": {"r²SCAN": 0.25, "PBEsol": 0.19, "RPBE": 0.16}, "log10_of_the_hop's_rate_per_s": {"100 °C": {"r²SCAN": -9.6, "PBEsol": -10.6, "RPBE": -7.4, "spread": 3.2}, "400 °C": {"r²SCAN": 0.7, "PBEsol": 0.1, "RPBE": 1.9, "spread": 1.8}}, "in_r²SCAN": {"start's_distance_from_the_void_Å": 4.4, "at_the_start": {"neighbours": {"Cu": {"count": 6, "shortest_Å": 2.6, "mean_Å": 2.81}, "Ta": {"count": 6, "shortest_Å": 2.88, "mean_Å": 3.02}}, "charge_e": -0.41, "volume_Å³": 22.4, "moment_μB": 0.0}, "host_atoms_displaced_over_1_Å_at_the_start": {"Cu": 5}, "rise_in_the_cell's_pressure_on_insertion_GPa": 3.11, "estimated_change_at_a_relaxed_volume_eV": {"solution_energy": -0.23, "barrier": -0.16}, "at_the_top": {"neighbours": {"Cu": {"count": 6, "shortest_Å": 2.5, "mean_Å": 2.83}, "Ta": {"count": 6, "shortest_Å": 2.91, "mean_Å": 3.02}}, "charge_e": -0.37, "volume_Å³": 22.9, "moment_μB": 0.0}, "moving_most_across_the_top": "Cu, 2.5 Å from the guest", "at_the_end": {"neighbours": {"Cu": {"count": 7, "shortest_Å": 2.58, "mean_Å": 2.73}, "Ta": {"count": 4, "shortest_Å": 2.87, "mean_Å": 3.0}}, "charge_e": -0.21, "volume_Å³": 21.5, "moment_μB": 0.0}, "jump_Å": 2.39, "neighbours_left_behind": 7, "other_atoms_that_moved_over_1_Å": ["Cu 2.8"], "band": [[0.0, 0.0], [0.1, 0.2], [0.2, 0.68], [0.4, 1.18], [0.5, 1.58], [0.8, 1.55], [1.1, 1.57], [1.6, 1.45], [1.9, 0.98], [2.2, 0.52], [2.4, 0.25]], "other_bands'_tops_eV": ["1.85", "1.86", "1.90 (unfinished)", "2.09 (unfinished)"], "moved_with_spin": false, "rise_in_the_cell's_pressure_from_start_to_top_GPa": 0.91}}, {"cell": 3, "took_the_site_of_a_host_atom": "Cu", "barrier_eV": {"PBEsol": 1.04, "RPBE": 1.14}, "end_over_start_eV": {"PBEsol": 0.85, "RPBE": 0.93}, "log10_of_the_hop's_rate_per_s": {"100 °C": {"r²SCAN": -2.1, "PBEsol": -1.2, "RPBE": -2.4, "spread": 1.2}, "400 °C": {"r²SCAN": 4.8, "PBEsol": 5.3, "RPBE": 4.6, "spread": 0.7}}, "host_settled_by_eV": {"r²SCAN": 0.19}, "in_r²SCAN": {"start's_distance_from_the_void_Å": 1.6, "at_the_start": {"neighbours": {"Cu": {"count": 5, "shortest_Å": 2.77, "mean_Å": 2.88}, "Ta": {"count": 7, "shortest_Å": 2.73, "mean_Å": 2.96}}, "charge_e": -0.58, "volume_Å³": 22.5, "moment_μB": 0.0, "atoms_near": "Ta 0.91 -0.75 2.46; Cu 2.63 -0.76 -0.41; Ta -2.06 0.25 -1.87; Cu -0.32 -2.07 -1.86; Cu 1.25 -0.25 -2.52; Ta 0.14 2.38 -1.67; Ta 0.03 2.19 2.01; Cu 1.23 -2.70 0.20; Ta -1.34 -2.44 1.13; Cu 2.02 2.29 0.14; Ta -2.11 2.19 0.30; Ta -2.04 -0.02 2.53; Cu 2.93 0.74 1.53; Cu -3.42 -0.31 0.26"}, "host_atoms_displaced_over_1_Å_at_the_start": {"Cu": 3, "Ta": 1}, "rise_in_the_cell's_pressure_on_insertion_GPa": 3.43, "estimated_change_at_a_relaxed_volume_eV": {"solution_energy": -0.26, "barrier": -0.05}, "at_the_top": {"neighbours": {"Cu": {"count": 6, "shortest_Å": 2.48, "mean_Å": 2.78}, "Ta": {"count": 7, "shortest_Å": 2.81, "mean_Å": 3.28}}, "charge_e": -0.15, "volume_Å³": 22.7, "moment_μB": 0.0, "atoms_near": "Cu 1.71 -1.52 0.97; Cu 0.23 -1.29 -2.27; Cu -1.41 -2.18 -0.65; Cu 0.95 2.25 1.14; Ta -0.99 2.58 -0.52; Ta -2.93 0.12 -0.64; Cu 1.77 0.54 2.44; Cu 1.18 1.49 -2.50; Ta -0.36 -0.94 3.05; Ta 2.86 -0.79 -1.52; Cu -0.10 -3.12 1.17; Ta 2.93 1.82 -0.46; Ta -1.62 0.74 -3.03; Ta -1.15 1.84 2.85"}, "moving_most_across_the_top": "the guest", "at_the_end": {"neighbours": {"Cu": {"count": 6, "shortest_Å": 2.53, "mean_Å": 2.83}, "Ta": {"count": 7, "shortest_Å": 2.76, "mean_Å": 3.08}}, "charge_e": -0.44, "volume_Å³": 22.5, "moment_μB": 0.0}, "jump_Å": 2.45, "neighbours_left_behind": 5, "other_atoms_that_moved_over_1_Å": ["Ta 2.1", "Cu 1.8", "Cu 1.5", "Cu 1.5"], "band": [[0.0, 0.0], [0.1, 0.1], [0.4, 0.34], [0.9, 0.78], [1.5], [1.8, 0.9], [2.0, 0.82], [2.1, 0.87], [2.3, 0.88], [2.4, 0.83], [2.5, 0.81]], "other_bands'_tops_eV": ["1.06", "1.60 (unfinished)", "1.88 (unfinished)", "2.81 (unfinished)"], "moved_with_spin": false, "rise_in_the_cell's_pressure_from_start_to_top_GPa": 0.31}}], "run_times": ["a search for paths on the learned potential PET-MAD-S 1.6 (101 atoms): 5,533 s on 16 vCPUs (AMD EPYC).", "r²SCAN relaxations and elastic bands in our DFT code, for a guest in a void, 12 runs (101 atoms): 70 to 140 s each on one H100.", "searches for saddles and their ends with a learned potential, and not DFT, 6 runs (101 atoms): 25 to 76 s each on one shared H100.", "searches for lower electronic states, and single points in r²SCAN, PBEsol and RPBE, in our DFT code, 8 runs (100 to 101 atoms): 58 to 173 s each on one H100.", "r²SCAN relaxation of an element's crystal in our DFT code (2 atoms): 18 s on 8 vCPUs (AMD EPYC).", "PBEsol relaxation of an element's crystal in our DFT code (2 atoms): 12 s on 8 vCPUs (AMD EPYC).", "RPBE relaxation of an element's crystal in our DFT code (2 atoms): 13 s on 8 vCPUs (AMD EPYC).", "searches for lower electronic states, and single points in r²SCAN, PBEsol and RPBE, in our DFT code, 2 runs (100 atoms): 49 to 52 s each on one H200."]}